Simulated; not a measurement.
{"formula": "C5H11KO8S", "space_group": "P2_1", "property": "dielectric response", "method": {"name": "r²SCAN perturbation theory for the field, and r²SCAN+rVV10 finite displacements for the vibrations, at 0 K", "program": "dft"}, "notes": ["Harmonic stretches of bonds to H lie several per cent above the real ones.", "Any group that turns in the real crystal, and would add to the static permittivity, is held here in one orientation.", "The indices and the reflectance, at normal incidence, hold well below the gap and above the vibrations, and the polarisability is by Clausius and Mossotti's relation. A single permittivity is a mean over directions, and the single index and the reflectance follow from the mean electronic permittivity. The principal indices are listed lowest first, and the birefringence is their spread.", "Tensors have x along a and y in the plane of a and b, and a Born tensor is that of the atom at its site's listed position, with a row for each direction of the field. An element's sites are numbered in the structure's order.", "The listed frequencies are harmonic, at Γ and transverse, with each degenerate set given once. Stability away from Γ wasn't calculated.", "The static permittivity is for a cell that keeps its shape, so it leaves out any part from a piezoelectric strain.", "The remaining notes are on the crystal's structure and ground state.", "The gap in r²SCAN+rVV10 is typically 20 to 30% too narrow, by our tests."], "values": {"static_permittivity": 4.5, "electronic_permittivity": 2.52, "ionic_permittivity": 1.98, "refractive_index": 1.59, "principal_refractive_indices": [1.571, 1.591, 1.599], "birefringence": 0.028, "reflectance_below_the_gap": 0.051, "electronic_polarisability_Å3_per_formula_unit": 17.8, "static_permittivity_tensor": [[4.65, 0, -0.18], [0, 4.38, 0], [-0.18, 0, 4.48]], "electronic_permittivity_tensor": [[2.54, 0, -0.01], [0, 2.47, 0], [-0.01, 0, 2.55]], "born_charges_e": [{"site": "K", "mean": 1.25, "tensor": [[1.25, -0.06, 0], [-0.04, 1.26, 0.02], [-0.04, 0.02, 1.25]]}, {"site": "H1", "mean": -0.03, "tensor": [[-0.14, 0.01, 0.06], [-0.07, -0.04, 0], [0.01, -0.02, 0.08]]}, {"site": "H2", "mean": 0.57, "tensor": [[0.73, 0.34, -0.01], [0.52, 0.64, -0.01], [0.01, 0.04, 0.34]]}, {"site": "H3", "mean": 0.68, "tensor": [[1.16, -0.39, -0.47], [-0.14, 0.34, -0.01], [-0.27, 0.07, 0.52]]}, {"site": "H4", "mean": -0.06, "tensor": [[-0.01, 0.02, -0.04], [0.08, -0.19, -0.03], [0.01, -0.07, 0.03]]}, {"site": "H5", "mean": 0.59, "tensor": [[1.08, -0.22, -0.12], [-0.12, 0.36, 0.06], [0.03, 0.05, 0.33]]}, {"site": "H6", "mean": -0.02, "tensor": [[0.01, 0.06, -0.04], [-0.03, -0.12, -0.05], [-0.04, 0, 0.04]]}, {"site": "H7", "mean": 0.54, "tensor": [[0.51, 0.17, -0.03], [0.25, 0.63, 0.17], [-0.02, 0.12, 0.47]]}, {"site": "H8", "mean": 0.0, "tensor": [[-0.01, 0.05, 0.07], [-0.02, 0.06, 0.13], [0.09, 0.03, -0.04]]}, {"site": "H9", "mean": 0.01, "tensor": [[0.02, -0.02, -0.1], [0.03, 0.06, 0.12], [-0.1, 0.06, -0.04]]}, {"site": "H10", "mean": 0.63, "tensor": [[0.32, 0.04, -0.04], [0.03, 0.42, 0.06], [0.08, 0.07, 1.16]]}, {"site": "H11", "mean": 0.0, "tensor": [[-0.03, 0.04, 0.03], [0.07, -0.04, 0], [0.03, -0.02, 0.08]]}, {"site": "C1", "mean": 0.54, "tensor": [[0.25, 0.02, -0.12], [-0.09, 1.04, 0.03], [0.13, 0.28, 0.32]]}, {"site": "C2", "mean": 0.57, "tensor": [[0.53, 0.16, 0.35], [0.19, 0.36, 0.25], [0.31, 0.04, 0.82]]}, {"site": "C3", "mean": 0.43, "tensor": [[0.96, -0.25, 0.07], [-0.24, 0.13, 0.1], [0.15, -0.07, 0.19]]}, {"site": "C4", "mean": 0.51, "tensor": [[0.23, -0.06, -0.06], [0.02, 1.08, -0.02], [-0.28, -0.1, 0.24]]}, {"site": "C5", "mean": 0.53, "tensor": [[0.51, -0.46, -0.13], [-0.3, 0.78, 0.24], [-0.23, 0.24, 0.29]]}, {"site": "O1", "mean": -1.1, "tensor": [[-1.28, -0.28, -0.24], [-0.21, -0.77, -0.1], [-0.31, -0.1, -1.25]]}, {"site": "O2", "mean": -1.09, "tensor": [[-1.84, 0.02, 0.26], [-0.13, -0.59, 0.05], [0.07, -0.06, -0.85]]}, {"site": "O3", "mean": -1.01, "tensor": [[-0.75, -0.18, 0.01], [-0.17, -1.52, -0.09], [0.01, -0.07, -0.78]]}, {"site": "O4", "mean": -0.99, "tensor": [[-0.76, 0.01, 0.11], [0.04, -1.49, -0.24], [0.05, 0, -0.73]]}, {"site": "O5", "mean": -1.46, "tensor": [[-1.31, -0.25, 0.38], [-0.29, -1.06, 0.35], [0.58, 0.42, -2.02]]}, {"site": "O6", "mean": -1.49, "tensor": [[-2.25, -0.52, 0.07], [-0.46, -1.22, -0.05], [0.07, -0.01, -1.0]]}, {"site": "O7", "mean": -1.14, "tensor": [[-1.2, -0.23, 0.27], [-0.11, -1.2, 0.14], [0.08, 0.22, -1.02]]}, {"site": "O8", "mean": -1.3, "tensor": [[-1.0, -0.15, -0.07], [-0.13, -1.84, -0.21], [-0.03, -0.34, -1.06]]}, {"site": "S", "mean": 2.85, "tensor": [[3.04, -0.24, -0.21], [-0.17, 2.91, -0.11], [-0.4, -0.02, 2.62]]}], "infrared_active_frequencies_cm-1": [46, 60, 63, 71, 76, 78, 90, 97, 100, 105, 110, 118, 121, 126, 137, 138, 149, 152, 153, 159, 166, 181, 185, 193, 196, 202, 206, 213, 233, 238, 244, 254, 259, 286, 289, 314, 321, 330, 331, 349, 352, 361, 368, 382, 384, 427, 433, 466, 469, 495, 496, 519, 521, 525, 527, 580, 582, 612, 619, 708, 712, 735, 736, 755, 755, 765, 769, 785, 785, 791, 797, 809, 809, 858, 859, 915, 915, 954, 958, 972, 973, 1028, 1031, 1038, 1049, 1056, 1059, 1073, 1078, 1103, 1105, 1120, 1123, 1141, 1145, 1163, 1165, 1197, 1207, 1223, 1223, 1244, 1245, 1249, 1254, 1268, 1269, 1289, 1293, 1307, 1319, 1343, 1349, 1356, 1362, 1374, 1375, 1391, 1398, 1410, 1411, 1412, 1413, 1422, 1422, 1445, 1449, 1492, 1494, 1497, 1498, 2997, 2998, 3011, 3011, 3017, 3018, 3026, 3027, 3030, 3030, 3078, 3078, 3356, 3356, 3387, 3388, 3468, 3477, 3493, 3495, 3623, 3628], "permittivity_that_each_adds": [0.02, 0.03, 0.0, 0.04, 0.13, 0.04, 0.1, 0.05, 0.01, 0.07, 0.15, 0.04, 0.05, 0.07, 0.09, 0.02, 0.01, 0.01, 0.0, 0.08, 0.11, 0.07, 0.01, 0.05, 0.05, 0.0, 0.01, 0.01, 0.0, 0.0, 0.0, 0.0, 0.01, 0.01, 0.01, 0.02, 0.0, 0.0, 0.0, 0.01, 0.0, 0.0, 0.0, 0.0, 0.02, 0.08, 0.01, 0.03, 0.0, 0.0, 0.0, 0.01, 0.01, 0.0, 0.02, 0.0, 0.01, 0.05, 0.0, 0.0, 0.04, 0.0, 0.01, 0.0, 0.0, 0.0, 0.01, 0.01, 0.01, 0.0, 0.02, 0.0, 0.0, 0.0, 0.0, 0.0, 0.0, 0.0, 0.0, 0.0, 0.0, 0.03, 0.0, 0.02, 0.0, 0.0, 0.0, 0.0, 0.0, 0.01, 0.0, 0.0, 0.0, 0.0, 0.0, 0.05, 0.0, 0.03, 0.0, 0.0, 0.0, 0.0, 0.0, 0.0, 0.0, 0.0, 0.0, 0.0, 0.0, 0.0, 0.0, 0.0, 0.0, 0.0, 0.0, 0.0, 0.0, 0.0, 0.0, 0.0, 0.0, 0.0, 0.0, 0.0, 0.0, 0.0, 0.0, 0.0, 0.0, 0.0, 0.0, 0.0, 0.0, 0.0, 0.0, 0.0, 0.0, 0.0, 0.0, 0.0, 0.0, 0.0, 0.0, 0.0, 0.01, 0.01, 0.0, 0.0, 0.01, 0.0, 0.01, 0.0, 0.0], "other_optical_frequencies_cm-1": [], "highest_polar_longitudinal_frequency_cm-1": 3630}, "structure": {"cell": {"a": 5.302, "b": 8.932, "c": 9.626, "beta": 103.32}, "sites": [["K", "2a", -0.0019, 0.0003, 0.4351], ["H", "2a", 0.0635, 0.2718, 0.076], ["H", "2a", 0.0378, 0.5468, 0.9057], ["H", "2a", 0.107, 0.2365, 0.7534], ["H", "2a", 0.1267, 0.9679, 0.8098], ["H", "2a", 0.1631, 0.2723, 0.3131], ["H", "2a", 0.2111, 0.6175, 0.1597], ["H", "2a", 0.4133, 0.0225, 0.1283], ["H", "2a", 0.4477, 0.9327, 0.6758], ["H", "2a", 0.4255, 0.4021, 0.1401], ["H", "2a", 0.4558, 0.6852, 0.6397], ["H", "2a", 0.5116, 0.7899, 0.063], ["C", "2a", 0.1387, 0.7588, 0.9168], ["C", "2a", 0.173, 0.8515, 0.7889], ["C", "2a", 0.2194, 0.7385, 0.1799], ["C", "2a", 0.308, 0.817, 0.0581], ["C", "2a", 0.4451, 0.8562, 0.7641], ["O", "2a", 0.0007, 0.7991, 0.6618], ["O", "2a", 0.0193, 0.2992, 0.8117], ["O", "2a", 0.1903, 0.6052, 0.8985], ["O", "2a", 0.2698, 0.9742, 0.0622], ["O", "2a", 0.305, 0.6893, 0.451], ["O", "2a", 0.3166, 0.1796, 0.6529], ["O", "2a", 0.4522, 0.2145, 0.264], ["O", "2a", 0.4829, 0.9198, 0.378], ["S", "2a", 0.4429, 0.7594, 0.3524]], "relaxed_in": "r²SCAN+rVV10", "starting_structure": "a measured one from the Crystallography Open Database"}, "ground_state": {"method": "r²SCAN+rVV10", "program": "dft", "energy_above_hull_meV_per_atom": 177, "magnetic_order": "none"}, "notes_on_the_results": {"notes": ["Of the 1.98 that the ions add to the mean permittivity, 0.15 comes from the vibration at 110 cm⁻¹ (kinetic energy 60% K and 29% O). The lowest vibration that adds 0.1 or more is at 76 cm⁻¹ (46% O, 26% C and 17% K), and adds 0.13. The polar vibrations' mean frequency, weighted by what each adds and taken over inverse squares, is 139 cm⁻¹. That leaves out those under 76 cm⁻¹, which together add only 0.09.", "The lowest optical vibration's kinetic energy is 53% O, 23% C and 10% S, and the highest one's 94% H."], "on_the_method": {"known_error": "In our tests against measurements, in r²SCAN, electronic permittivities of main-group and closed-shell compounds were typically 4% too high (65 crystals), and static ones under 20 were 4% off (85, mostly measured at room temperature), but no tested crystal was molecular or hydrogen-bonded."}}, "run_times": {"this_property": ["r²SCAN+rVV10 finite-difference Γ-point phonons with their ground state (52 atoms, 24 k-points): 16 min on 16 vCPUs (Intel Xeon).", "r²SCAN DFPT permittivity and Born charges with their ground state (52 atoms, 24 k-points, further k-points of its own for the field's response): 41 s on 16 vCPUs (Intel Xeon).", "Together these used 4.4 vCPU-hours."]}}